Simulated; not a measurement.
{"formula": "Ba2In4Ga3Sn", "space_group": "P-4m2", "property": "optical response and colour of a metal", "method": {"name": "r²SCAN", "program": "dft", "known_error": "In our tests on 21 metals, its reflectance near 633 nm missed the measured one by 4 percentage points in the median, but by 19 to 28 in copper, TiN and AuAl₂, and in an earlier test by 38 in VN."}, "notes": ["The spectrum is that of independent particles, without local fields or spin–orbit coupling. The free electrons' damping isn't calculated, but taken as 0.1 eV. The transitions between bands are smeared by 0.1 eV, and their lifetimes, which would smooth peaks and dips, are left out.", "A reflectance is a flat surface's at normal incidence, and the colour is that of its mirror reflection in daylight. They and ε are means over polarisations. The film is free-standing and has that mean ε, and the sunlight is AM1.5G. The sphere is far smaller than the wavelength, and a value for a range is a mean over photon energy. The dip is the lowest clear local minimum from 390 to 750 nm, and its place is only rough.", "The lowest plasmon is taken as the first energy at which ε₁ rises through zero with an ε₂ under 2, or under 5 if that zero is sharp. The strongest peak of energy loss can lie far higher. Over 8 eV ε₁ often grazes zero, so the plasmon can be many eV wide, and another zero could have counted. Its energy hasn't been tested against measurement.", "The remaining notes are on the crystal's structure and ground state.", "r²SCAN puts grey tin, the reference for Sn, about 0.1 eV per atom too far below white tin, the metal (against the real difference in Mehl et al., arXiv:2010.07168). So a metal's formation energy can be about 0.1 eV too high for each Sn atom, as our fit to measured intermetallics also finds, with a wide scatter. That changes its energy above the hull only where elemental Sn is a competing phase."], "structure": {"cell": {"a": 4.919, "c": 11.386}, "sites": [["Ba", "2g", 0, 0.5, 0.247], ["In", "1a", 0, 0, 0], ["In", "1b", 0.5, 0.5, 0], ["In", "2g", 0, 0.5, 0.6369], ["Ga", "1c", 0.5, 0.5, 0.5], ["Ga", "2g", 0, 0.5, 0.8738], ["Sn", "1d", 0, 0, 0.5]], "relaxed_in": "r²SCAN", "starting_structure": "a calculated one from the Alexandria database"}, "values": {"unscreened_plasma_energy_of_free_electrons_eV": 4.73, "least_unscreened_plasma_energy_over_polarisations_eV": 2.13, "polarisation_of_plasmon_and_onset": "across c", "lowest_plasmon_eV": 11.08, "interband_onset_eV": null, "reflectance_percent": {"450 nm": 63, "550 nm": 60, "633 nm": 60, "650 nm": 60}, "permittivity_at_633_nm": {"ε1": -2.3, "ε2": 26}, "dip_in_reflectance": {"wavelength_nm": 570, "reflectance_percent": 59}, "interband_ε2": {"0.5 eV": 29, "0.75 eV": 28, "1 eV": 27, "1.25 eV": 31, "1.5 eV": 27, "2 eV": 25, "3 eV": 15, "5 eV": 4.6}, "plasmonic_quality_−ε1/ε2_at_633_nm": 0.09, "colour_CIELAB": {"L*": 82, "a*": 0, "b*": -3, "C*": 3}, "sunlight_absorbed_by_an_opaque_piece_percent": 37, "daylight_through_a_10_nm_film_percent": 17, "width_of_hyperbolic_range_eV": 0.0, "absorption_of_a_small_sphere_in_water_um2_per_um3": {"400 to 700 nm": 12, "700 to 1350 nm": 4.4}, "mean_interband_ε2_from_800_to_2500_nm": 29}, "ground_state": {"method": "r²SCAN", "program": "dft", "energy_above_hull_meV_per_atom": 29, "magnetic_order": "none"}, "notes_on_the_results": {"notes": ["The free electrons' plasma energy is 4.73 eV (5.6 across c and 2.1 along c). The plasmon is given for light polarised across c, where the crystal conducts best. With the transitions between bands, the lowest plasmon lies at 11.08 eV, where that polarisation's ε₁ rises through zero and ε₂, with the free electrons' part, is 0.28.", "For light polarised across c, the ε₂ of the transitions between bands is already over 1 at 0.3 eV, the lowest energy that is looked at, so no onset is given. A clear window, in which it stays under 1 just above the plasmon, is looked for only where the plasmon lies under 5 eV.", "The absorption of a small sphere of it in water has no strong, clear peak between 0.5 and 5 eV, but rises to 103 μm² per μm³ by 5 eV. The sphere's plasmon needs ε₁ near −3.5 and a small ε₂.", "From 0.45 eV to 1.96 eV, ε₁ is negative for one polarisation and positive for another. But to count as hyperbolic it has to be larger in size than ε₂ in both, and no such range is 0.05 eV wide. Within that stretch it comes nearest at 0.71 eV, where ε is −40 + 43i across c and 17 + 18i along c."]}, "run_times": {"this_property": ["r²SCAN single point with independent-particle optics (10 atoms, 256 k-points, 128-point k-mesh for the optics, 150 bands, k·p interpolation between the k-points): 2.3 min on 4 vCPUs (AMD EPYC)."]}}